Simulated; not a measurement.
{"formula": "CaCuTeF", "space_group": "P4/nmm", "property": "spin–orbit splittings at the band edges", "method": {"name": "r²SCAN with spin–orbit coupling", "program": "dft", "known_error": "In our tests on 11 semiconductors with no atom heavier than tellurium, r²SCAN's split-off energies were typically 5% under the measured ones (in Carrier and Wei, arXiv:cond-mat/0403409), while its gaps are usually too narrow, and its spin splittings have had only one test against measurement (Sakano et al., arXiv:1205.3005)."}, "notes": ["The bands, and so the gap, were made self-consistent with spin–orbit coupling, with no atom moved.", "The crystal has an inversion, which with time reversal keeps every level twofold, so no band's spins are split.", "Coordinates of k are in the reciprocal axes of the conventional cell.", "The remaining notes are on the crystal's structure and ground state.", "r²SCAN puts Cu's and Ag's filled d levels too high, so such a compound's gap is typically 0.6 to 1.1 eV too narrow, and can close.", "With spin–orbit coupling a gap in r²SCAN is usually too narrow, so it needn't be nearer the real one than the gap without."], "structure": {"origin_choice": 2, "cell": {"a": 4.064, "c": 9.116}, "sites": [["Ca", "2c", 0.25, 0.25, 0.364], ["Cu", "2a", 0.75, 0.25, 0], ["Te", "2c", 0.25, 0.25, 0.8142], ["F", "2b", 0.75, 0.25, 0.5]], "relaxed_in": "r²SCAN", "starting_structure": "a calculated one from the Alexandria database"}, "values": {"r²SCAN_gap_without_the_coupling_eV": 2.22, "r²SCAN_gap_with_the_coupling_eV": 2.06, "valence_top_at": "Γ", "conduction_bottom_at": "near k = (0.36, 0, 0.5)", "valence_spin_splitting_meV": 0, "valence_spin_splitting_coefficient_α_eV_Å": 0, "conduction_spin_splitting_meV": 0, "conduction_spin_splitting_coefficient_α_eV_Å": 0}, "ground_state": {"method": "r²SCAN", "program": "dft", "energy_above_hull_meV_per_atom": 49, "magnetic_order": "none"}, "notes_on_the_results": {"notes": ["Without the coupling, neither edge is a threefold level that lies clear of the other bands, so no split-off energy is given."]}, "run_times": {"this_property": ["r²SCAN+SOC single point with band energies (8 atoms, 64 k-points, with a search for the band edges over many further k-points): 10 s on 16 vCPUs (AMD EPYC)."]}}